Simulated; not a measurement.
{"series": "C on Nb's site in different crystals", "what_changes": "the host, in order of its band gap", "about": "These values are gathered from the members' own records, and the series may have further members that aren't given here. A pair of members is compared in the methods that have both. The methods disagree on it if two put it in opposite orders, each by more than any stated margin, and it's otherwise too close to tell if one is within that margin. Signs are counted likewise. A percentage is null where the mean size is within the margin. Agreement between methods doesn't show that they're right.", "quantities": [{"quantity": "the donor level, at which it stops being positive, in eV below the conduction-band bottom", "methods_and_checks": ["Each member is one guest atom in a supercell at one k-point, corrected for the cell's size, and usually by a larger cell in r²SCAN, which in narrow gaps has four. With VASP its structures were searched for in PBEsol and relaxed in r²SCAN, with rVV10 where that is named. The hybrids HSE06 and DD-RSH-CAM, in our DFT code, start mainly from those and from each other's, and r²SCAN's levels are set against HSE06's band edges, so the three aren't independent. Spin–orbit coupling is left out. Where an element has several sites, members may be on different ones. A value that isn't settled is left out, and the members' own records have further doubts. On 104 measured levels r²SCAN was 14% of the gap off on average, which passed our mark. It missed on 3d metals on a site and in Ge. On 105 measured levels HSE06 was 13% of the gap off on average, which passed our mark. It missed on 3d metals on a site, on interstitials and in Ge. On 98 measured levels DD-RSH-CAM was 16% of the gap off on average, which passed our mark. It missed on 3d metals on a site, on interstitials, in Ge, on single acceptors, on interstitial hydrogen and on 3d metals. The tests of the method as it's run here weren't blind: the calculation, and our rules for which values count, were refined after results on those cases had been seen, though nothing was fitted to them. In earlier blind tests against measurement, all three passed our mark on hydrogen and missed it on single donors, and r²SCAN passed it on 3d metals and missed it on single acceptors. A level in the gap is never negative, so the tally of signs says nothing here."], "members": [{"member": "Nb2O5 (C2/c)", "note": "It is (+3/−1) in each method.", "r²SCAN": 2.43, "HSE06": 2.35, "DD-RSH-CAM": 2.42}, {"member": "LiNbO3 (R3c)", "note": "It is (+3/−1) in r²SCAN and HSE06. It is (+2/−1) in DD-RSH-CAM.", "r²SCAN": 3.48, "HSE06": 3.48, "DD-RSH-CAM": 3.78}], "agreement": {"margin": 0.05, "all methods": {"on_each_member's_sign": {"agree": 2, "disagree": 0}, "on_each_pair's_order": {"agree": 1, "disagree": 0}}, "HSE06 against r²SCAN": {"on_each_member's_sign": {"agree": 2, "disagree": 0}, "on_each_pair's_order": {"agree": 1, "disagree": 0}, "mean_difference": -0.04, "mean_absolute_difference_as_percent_of_the_mean_size": 1.4, "mean_absolute_difference_in_changes_between_members_as_percent_of_their_mean_size": 7.6}, "DD-RSH-CAM against r²SCAN": {"on_each_member's_sign": {"agree": 2, "disagree": 0}, "on_each_pair's_order": {"agree": 1, "disagree": 0}, "mean_difference": 0.145, "mean_absolute_difference_as_percent_of_the_mean_size": 5.2, "mean_absolute_difference_in_changes_between_members_as_percent_of_their_mean_size": 29.5}}}, {"quantity": "the acceptor level, at which it turns negative, in eV above the valence-band top", "methods_and_checks": ["Each member is one guest atom in a supercell at one k-point, corrected for the cell's size, and usually by a larger cell in r²SCAN, which in narrow gaps has four. With VASP its structures were searched for in PBEsol and relaxed in r²SCAN, with rVV10 where that is named. The hybrids HSE06 and DD-RSH-CAM, in our DFT code, start mainly from those and from each other's, and r²SCAN's levels are set against HSE06's band edges, so the three aren't independent. Spin–orbit coupling is left out. Where an element has several sites, members may be on different ones. A value that isn't settled is left out, and the members' own records have further doubts. On 104 measured levels r²SCAN was 14% of the gap off on average, which passed our mark. It missed on 3d metals on a site and in Ge. On 105 measured levels HSE06 was 13% of the gap off on average, which passed our mark. It missed on 3d metals on a site, on interstitials and in Ge. On 98 measured levels DD-RSH-CAM was 16% of the gap off on average, which passed our mark. It missed on 3d metals on a site, on interstitials, in Ge, on single acceptors, on interstitial hydrogen and on 3d metals. The tests of the method as it's run here weren't blind: the calculation, and our rules for which values count, were refined after results on those cases had been seen, though nothing was fitted to them. In earlier blind tests against measurement, all three passed our mark on hydrogen and missed it on single donors, and r²SCAN passed it on 3d metals and missed it on single acceptors. A level in the gap is never negative, so the tally of signs says nothing here."], "members": [{"member": "Nb2O5 (C2/c)", "note": "It is (+3/−1) in each method.", "r²SCAN": 1.63, "HSE06": 1.73, "DD-RSH-CAM": 2.39}, {"member": "LiNbO3 (R3c)", "note": "It is (+3/−1) in r²SCAN and HSE06. It is (+2/−1) in DD-RSH-CAM.", "r²SCAN": 1.55, "HSE06": 1.65, "DD-RSH-CAM": 2.41}], "agreement": {"margin": 0.05, "all methods": {"on_each_member's_sign": {"agree": 2, "disagree": 0}, "on_each_pair's_order": {"agree": 0, "disagree": 0, "too_close_to_tell": 1}}, "HSE06 against r²SCAN": {"on_each_member's_sign": {"agree": 2, "disagree": 0}, "on_each_pair's_order": {"agree": 1, "disagree": 0}, "mean_difference": 0.1, "mean_absolute_difference_as_percent_of_the_mean_size": 6.3, "mean_absolute_difference_in_changes_between_members_as_percent_of_their_mean_size": 0.0}, "DD-RSH-CAM against r²SCAN": {"on_each_member's_sign": {"agree": 2, "disagree": 0}, "on_each_pair's_order": {"agree": 0, "disagree": 0, "too_close_to_tell": 1}, "mean_difference": 0.81, "mean_absolute_difference_as_percent_of_the_mean_size": 50.9, "mean_absolute_difference_in_changes_between_members_as_percent_of_their_mean_size": 125.0}}}, {"quantity": "formation energy from the elements at 0 K, with the Fermi level in mid-gap, in eV", "methods_and_checks": ["The guest comes from its element at 0 K, and any atom that it replaces returns to its own, so no compound limits their chemical potentials. The Fermi level is in the middle of HSE06's gap, and each method has its own lowest charge there. The elements have r²SCAN's structures and magnetic orders in each method, but for weak moments and moves worth under 0.05 eV, and any change that r²SCAN found in a larger supercell is added in each. Unless it's noted otherwise, the r²SCAN and rev-vdW-DF2 values are VASP's, shifted by our DFT code's difference from it on single points in r²SCAN. The HSE06 value comes from the same code and supercells as its levels, with no dispersion forces. The rev-vdW-DF2 value comes from single points in VASP on r²SCAN's structures and spins, at each charge within 0.5 eV of the lowest in r²SCAN. HSE06's and rev-vdW-DF2's formation energies haven't been checked against measurements."], "members": [{"member": "Nb2O5 (C2/c)", "note": "HSE06's value rests on elemental Nb, and a hybrid is poorly suited to a metal with partly filled d bands. The shift of VASP's values is 0.40 eV upwards.", "r²SCAN": 7.84, "HSE06": 7.47, "rev-vdW-DF2": 7.36}, {"member": "LiNbO3 (R3c)", "note": "HSE06's value rests on elemental Nb, and a hybrid is poorly suited to a metal with partly filled d bands. The shift of VASP's values is 0.40 eV upwards.", "r²SCAN": 7.12, "HSE06": 6.7, "rev-vdW-DF2": 6.64}], "agreement": {"margin": 0.1, "all methods": {"on_each_member's_sign": {"agree": 2, "disagree": 0}, "on_each_pair's_order": {"agree": 1, "disagree": 0}}, "HSE06 against r²SCAN": {"on_each_member's_sign": {"agree": 2, "disagree": 0}, "on_each_pair's_order": {"agree": 1, "disagree": 0}, "mean_difference": -0.395, "mean_absolute_difference_as_percent_of_the_mean_size": 5.3, "mean_absolute_difference_in_changes_between_members_as_percent_of_their_mean_size": 6.9}, "rev-vdW-DF2 against r²SCAN": {"on_each_member's_sign": {"agree": 2, "disagree": 0}, "on_each_pair's_order": {"agree": 1, "disagree": 0}, "mean_difference": -0.48, "mean_absolute_difference_as_percent_of_the_mean_size": 6.4, "mean_absolute_difference_in_changes_between_members_as_percent_of_their_mean_size": 0.0}}}]}